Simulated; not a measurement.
{"formula": "Ag6AtCl5", "space_group": "C2/m", "property": "spin–orbit splittings at the band edges", "method": {"name": "r²SCAN with spin–orbit coupling", "program": "dft", "known_error": "In our tests on 11 semiconductors with no atom heavier than tellurium, r²SCAN's split-off energies were typically 5% under the measured ones (in Carrier and Wei, arXiv:cond-mat/0403409), while its gaps are usually too narrow, and its spin splittings have had only one test against measurement (Sakano et al., arXiv:1205.3005)."}, "notes": ["The bands, and so the gap, were made self-consistent with spin–orbit coupling, with no atom moved.", "The crystal has an inversion, which with time reversal keeps every level twofold, so no band's spins are split.", "Coordinates of k are in the reciprocal axes of the conventional cell.", "The remaining notes are on the crystal's structure and ground state.", "Nearly all the compounds of At from which the hull is built are copies of like elements' compounds, so a missing competing phase is likelier than usual.", "Spin–orbit coupling, left out unless a result names it, is strong in At. In our r²SCAN tests it raised four astatides' formation energies by 0.2 eV per At atom, lowered KAtF₄'s by as much, and narrowed the astatides' gaps by up to 0.9 eV.", "r²SCAN puts Cu's and Ag's filled d levels too high, so such a compound's gap is typically 1 to 2 eV too narrow, and can close.", "With spin–orbit coupling a gap in r²SCAN is usually too narrow, so it needn't be nearer the real one than the gap without."], "values": {"r²SCAN_gap_without_the_coupling_eV": 1.12, "r²SCAN_gap_with_the_coupling_eV": 0.92, "valence_top_at": "zone-boundary point k = (0, 1, 0)", "conduction_bottom_at": "Γ", "valence_spin_splitting_meV": 0, "valence_spin_splitting_coefficient_α_eV_Å": 0, "conduction_spin_splitting_meV": 0, "conduction_spin_splitting_coefficient_α_eV_Å": 0}, "structure": {"cell": {"a": 6.975, "b": 12.049, "c": 6.948, "beta": 109.34}, "sites": [["Ag", "4i", 0.2684, 0, 0.7386], ["Ag", "8j", 0.2364, 0.3217, 0.7436], ["At", "2a", 0, 0, 0], ["Cl", "2d", 0, 0.5, 0.5], ["Cl", "4g", 0, 0.3348, 0], ["Cl", "4h", 0, 0.169, 0.5]], "relaxed_in": "r²SCAN", "starting_structure": "a guess, made by putting other elements into another crystal's structure, with its cell estimated from like compounds, by learned potentials and a fit to DFT's volumes"}, "ground_state": {"method": "r²SCAN", "program": "dft", "energy_above_hull_meV_per_atom": 21, "magnetic_order": "none"}, "notes_on_the_results": {"notes": ["Without the coupling, the valence edge at the zone-boundary point k = (0, 1, 0) has three levels within 361 meV. With it, the second pair of levels there lies 279 meV lower than the first, and the third 754 meV lower. The closest fit to one threefold level has a split-off energy of 560 meV. That doesn't count as a value, since levels so far apart may be unrelated, and fit by chance.", "Without the coupling, the conduction edge isn't a threefold level that lies clear of the other bands, so it gets no split-off energy."]}, "run_times": {"this_property": ["r²SCAN+SOC single point with band energies (12 atoms, 36 k-points, with a search for the band edges over many further k-points): 2.4 min on 16 vCPUs (AMD EPYC)."]}}